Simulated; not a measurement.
{"formula": "TaTe2", "space_group": "C2/m", "property": "Bader charges", "method": {"name": "r²SCAN+rVV10, with Bader's analysis of the density", "program": "our DFT code", "known_error": "In our tests on over 100 crystals, our DFT code's and VASP's mean charges of an element differed by 0.01 e in the median, and by about 0.3 e at most, in perchlorates, where our DFT code's match a calculation with all the electrons."}, "notes": ["Sites are numbered by element in the order of the structure's list, and are given only where an element's atoms differ by 0.05 e or more.", "A Bader charge is not an oxidation state: in a salt it's usually smaller, and in an alloy it also counts how the atoms share the space.", "Our own script averages the atoms' charges, and gives any maximum of the density on a bond between two like atoms of a non-metal or metalloid to those atoms.", "Electrons between the atoms, as in an electride, count as an atom's unless the density has a maximum there.", "The values leave out spin–orbit coupling."], "values": {"mean_charges_e": {"Ta": 1.22, "Te": -0.61}, "charges_of_unlike_sites_e": {"Ta1": 1.1, "Ta2": 1.27, "Te1": -0.62, "Te2": -0.57, "Te3": -0.64}, "mean_basin_volumes_Å3": {"Ta": 15.8, "Te": 32.2}}, "structure": {"cell": {"a": 14.864, "b": 3.664, "c": 9.485, "beta": 111.48}, "sites": [["Ta", "2a", 0, 0, 0], ["Ta", "4i", 0.3612, 0, 0.71], ["Te", "4i", 0.0056, 0, 0.3061], ["Te", "4i", 0.2951, 0, 0.3807], ["Te", "4i", 0.3523, 0, 0.9854]], "relaxed_in": "r²SCAN+rVV10", "starting_structure": "a measured one from the Crystallography Open Database"}, "ground_state": {"method": "r²SCAN+rVV10", "program": "our DFT code", "energy_above_hull_meV_per_atom": 0, "magnetic_order": "none"}, "run_times": {"this_property": ["Our DFT code, r²SCAN+rVV10 single point with Bader charges (9 atoms, 441 k-points): 16 s on 16 vCPUs (AMD EPYC)."]}}